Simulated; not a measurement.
{"formula": "BaSr3Ni2", "space_group": "C2/m", "property": "Bader charges", "method": {"name": "r²SCAN+rVV10, with Bader's analysis of the density", "program": "our DFT code", "known_error": "In our tests on over 100 crystals, our DFT code's and VASP's mean charges of an element differed by 0.01 e in the median, and by about 0.3 e at most, in perchlorates, where our DFT code's match a calculation with all the electrons."}, "notes": ["Sites are numbered by element in the order of the structure's list, and are given only where an element's atoms differ by 0.05 e or more.", "A range is over the atoms of one site, which the magnetic order or its distortion makes unlike.", "A Bader charge is not an oxidation state: in a salt it's usually smaller, and in an alloy it also counts how the atoms share the space.", "Our own script averages the atoms' charges, and gives any maximum of the density on a bond between two like atoms of a non-metal or metalloid to those atoms.", "Electrons between the atoms, as in an electride, count as an atom's unless the density has a maximum there."], "caution": "The crystal's structure or ground state is in some doubt; see the notes after the results.", "structure": {"cell": {"a": 19.071, "b": 4.202, "c": 14.015, "beta": 125.28}, "sites": [["Ba", "4i", 0.16, 0, 0.2642], ["Sr", "4i", 0.1584, 0, 0.768], ["Sr", "4i", 0.4062, 0, 0.0501], ["Sr", "4i", 0.4084, 0, 0.5464], ["Ni", "4i", 0.2399, 0, 0.5219], ["Ni", "4i", 0.2417, 0, 0.0244]], "relaxed_in": "r²SCAN+rVV10", "starting_structure": "a calculated one from the Alexandria database"}, "values": {"mean_charges_e": {"Ba": 0.68, "Sr": 0.65, "Ni": -1.32}, "charges_of_unlike_sites_e": {"Sr1": 0.69, "Sr2": 0.57, "Sr3": {"from": 0.68, "to": 0.73}, "Ni1": -1.24, "Ni2": -1.39}, "mean_basin_volumes_Å3": {"Ba": 43.0, "Sr": 40.7, "Ni": 32.0}}, "ground_state": {"method": "r²SCAN+rVV10", "program": "our DFT code", "energy_above_hull_meV_per_atom": 51, "magnetic_order": "ferrimagnetic", "kind_of_order_is_decided_in_this_method": false}, "notes_on_the_results": {"notes": ["The remaining notes are on the crystal's structure and ground state.", "DFT often gives a metal weak moments that the real one lacks, so this one's may not be real.", "In its magnetic order, a distortion shifts atoms by up to 0.01 Å, which is averaged out in the structure that is given."]}, "run_times": {"this_property": ["Our DFT code, r²SCAN+rVV10 single point with Bader charges, with its SCF unconverged (24 atoms, 120 k-points, spin-polarised): 14 min on 16 vCPUs (AMD EPYC).", "Our DFT code, r²SCAN+rVV10 single point with Bader charges (24 atoms, 120 k-points, spin-polarised): 47 min on 32 vCPUs (AMD EPYC).", "Together these used 29 vCPU-hours."]}}